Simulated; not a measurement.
{"formula": "Be4Te3Se", "space_group": "P-4m2", "property": "lattice thermal conductivity", "of": {"temperature_K": 600}, "method": {"name": "the phonons' Boltzmann equation with three-phonon, four-phonon and isotope scattering, and wave-like tunnelling between branches, on forces from r²SCAN", "program": "The DFT code, phono3py 4.13 and FourPhonon 1.3, with our own scripts for the force constants", "known_error": "In our test of r²SCAN near 300 K on 44 crystals that are bonded in three dimensions, it lay typically 13% above single crystals' measured values and 50% above polycrystals', and one in ten was off by a factor of 2."}, "notes": ["Te and Se are ordered here on sites with like surroundings, over which a real sample may mix them at random. The conductivity is the ordered model's. Scattering by disorder is left out, so the disordered alloy's may be several times lower, above all where it mixes unlike masses.", "The conductivity is a mean over directions, for the perfect lattice as it is at 0 K, whether or not that survives to this temperature.", "The force constants were fitted to the forces in 140 randomly displaced supercells, with Born charges found by perturbation theory with r²SCAN.", "The strongest bonds set the cubic forces' share, which says little of a loosely held atom.", "The carriers' medians are weighted by the heat that each mode carries, and that of the free path needn't be the product of the other two. These medians follow whichever modes still carry the heat, so more scattering can raise them.", "Branches are counted from the lowest at each wavevector.", "The phonons' mesh has 1,445 wavevectors, and a listed mode's share of the heat is that of all its equivalent wavevectors together. The modes nearest Γ also stand for the longer waves that the mesh misses, so their shares, and those of the lowest frequencies, depend on the mesh. The four-phonon rates are sampled at random, so the lifetime and share of a mode that is scattered mostly that way can be far off.", "Tunnelling between branches is in the conductivity, and is left out of the shares of the heat and of the medians.", "The grains' walls are taken to scatter every phonon. The values by axis within one grain have the bulk crystal's tunnelling.", "An element's sites are numbered in the order in which the structure lists them.", "Wavevectors q are in the reciprocal axes of the conventional cell.", "The values leave out spin–orbit coupling.", "The remaining notes are on the crystal's structure and ground state.", "The gap in r²SCAN is typically 20 to 30% too narrow, by our tests.", "With spin–orbit coupling a gap in r²SCAN is usually too narrow, so it needn't be nearer the real one than the gap without."], "values": {"conductivity_W_per_m_K": 18, "conductivity_by_axis_W_per_m_K": {"a": 20, "b": 20, "c": 14}, "isotopically_pure_conductivity_W_per_m_K": 21, "conductivity_in_100_nm_grains_W_per_m_K": 10, "conductivity_by_axis_within_one_100_nm_grain_W_per_m_K": {"a": 12, "b": 12, "c": 7.5}, "frequency_below_which_heat_is_carried_in_100_nm_grains_cm-1": {"50%": 91, "90%": 140}, "percent_of_heat_by_the_lowest_three_branches_in_100_nm_grains": 42, "lattice_thermal_diffusivity_mm2_per_s": 9.7, "isochoric_heat_capacity_MJ_per_m3_K": 1.85, "heat_carriers": {"median_free_path_nm": 50, "median_speed_km_per_s": 2.2, "median_lifetime_ps": 23, "percent_of_heat_capacity_that_carries_half_the_heat": 4.6}, "frequency_below_which_heat_is_carried_cm-1": {"50%": 79, "90%": 130}, "percent_of_heat_by_frequency_cm-1": {"0 to 20": 4, "20 to 40": 18, "40 to 60": 12, "60 to 80": 17, "80 to 100": 20, "100 to 120": 13, "120 to 140": 9, "140 to 160": 4, "over 160": 2}, "percent_of_heat_by_branch": {"1": 24, "2": 15, "3": 16, "4": 8, "5": 9, "6": 7, "7 to 24": 21}, "modes_that_carry_the_most_heat": [{"branch": 1, "at": "q = (1/17, 0, 0)", "equivalent_wavevectors": 4, "frequency_cm-1": 13, "speed_km_per_s": 2.6, "lifetime_ps": 640, "percent_of_heat": 2.7}, {"branch": 1, "at": "q = (1/17, 1/17, 1/5)", "equivalent_wavevectors": 8, "frequency_cm-1": 24, "speed_km_per_s": 2.5, "lifetime_ps": 310, "percent_of_heat": 2.2}, {"branch": 1, "at": "q = (1/17, 0, 1/5)", "equivalent_wavevectors": 8, "frequency_cm-1": 22, "speed_km_per_s": 2.7, "lifetime_ps": 180, "percent_of_heat": 1.7}, {"branch": 3, "at": "q = (1/17, 0, 0)", "equivalent_wavevectors": 4, "frequency_cm-1": 26, "speed_km_per_s": 5.1, "lifetime_ps": 100, "percent_of_heat": 1.6}, {"branch": 1, "at": "q = (2/17, 1/17, 1/5)", "equivalent_wavevectors": 16, "frequency_cm-1": 34, "speed_km_per_s": 2.8, "lifetime_ps": 92, "percent_of_heat": 1.4}, {"branch": 3, "at": "q = (0, 0, 1/5)", "equivalent_wavevectors": 2, "frequency_cm-1": 28, "speed_km_per_s": 4.6, "lifetime_ps": 160, "percent_of_heat": 1.4}, {"branch": 2, "at": "q = (1/17, 0, 1/5)", "equivalent_wavevectors": 8, "frequency_cm-1": 24, "speed_km_per_s": 3.0, "lifetime_ps": 120, "percent_of_heat": 1.3}, {"branch": 2, "at": "q = (1/17, 0, 0)", "equivalent_wavevectors": 4, "frequency_cm-1": 17, "speed_km_per_s": 3.4, "lifetime_ps": 170, "percent_of_heat": 1.3}], "heat_capacity_weighted_anharmonic_linewidth_percent_of_frequency": 1.1, "cubic_forces_at_classical_thermal_displacements_percent_of_harmonic": 23, "four_phonon_percent_of_heat_carrying_phonons_scattering": 16, "tunnelling_percent_of_conductivity": 1}, "structure": {"cell": {"a": 3.92, "c": 11.049}, "sites": [["Be", "2g", 0, 0.5, 0.13], ["Be", "2g", 0, 0.5, 0.6103], ["Te", "1a", 0, 0, 0], ["Te", "2f", 0.5, 0.5, 0.2595], ["Se", "1d", 0, 0, 0.5]], "relaxed_in": "r²SCAN", "starting_structure": "a calculated one, made by putting other elements into a structure from the Materials Project or the Crystallography Open Database and relaxing it with the learned potential PET-OMat"}, "ground_state": {"method": "r²SCAN", "program": "dft", "energy_above_hull_meV_per_atom": 28, "magnetic_order": "none"}, "notes_on_the_results": {"notes": ["The conductivity would be 24% higher without four-phonon scattering, and 5% lower in the relaxation-time approximation.", "Our own correction for the longest sound waves, which phono3py's mesh samples poorly, gives 7% of the conductivity.", "By the fitted force constants, the lowest optical mode at Γ is 80 cm⁻¹, moving the atoms mostly perpendicular to c, with 94% of its kinetic energy on Te (93% on Te2); and the lowest mode of the waves that double the cell, at Z, is 47 cm⁻¹, moving the atoms mostly perpendicular to c, with 94% of its kinetic energy on Te (49% on Te1 and 44% on Te2).", "A separate calculation of its harmonic spectrum, by frozen waves, found no imaginary mode at its own wavevectors."]}, "run_times": {"this_property": ["Drawing of randomly displaced supercells: 1 s on 4 vCPUs (Intel Xeon).", "r²SCAN single point, 76 runs: from 8 s (40 atoms, 2×2×2 k-mesh) to 21 s (32 atoms, 15 k-points) on 16 vCPUs, summing to 14 min.", "r²SCAN single point, 68 runs: from 14 s (24 atoms, 12 k-points) to 32 s (32 atoms, 12 k-points) on 4 vCPUs (AMD EPYC), summing to 26 min.", "r²SCAN DFPT permittivity and Born charges with their ground state (8 atoms, 100 k-points, further k-points of its own for the field's response): 52 s on 4 vCPUs (AMD EPYC).", "phono3py and FourPhonon, phonon Boltzmann transport with three-phonon scattering and randomly sampled four-phonon processes, after a fit of force constants to given forces (8 atoms, 1,445 three-phonon q-points): 3.3 min on 16 vCPUs (Intel Xeon).", "Together these used 6.5 vCPU-hours."]}}